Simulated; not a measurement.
{"material": "amorphous SiO₂/largely crystalline HfO₂ with an oxide layer of 50% Tb and 50% Ti", "family": "dipole layers between amorphous silica and largely crystalline hafnia", "design": {"dopant": "Tb", "codopant": "Ti", "share": 50}, "added_cations_1e14_per_cm2": {"Tb": 3.63, "Ti": 3.63}, "method": "Learned potentials made this structure. NEP89 quenched the two films, and PET-MAD relaxed them, and then, with every mass set to 25 u, melted the middle of the stack at 5000 K, held it at 3200 K for 4.5 ps, cooled it to 1400 K in 9 ps and then to 100 K, and relaxed it. r²SCAN in our DFT code at 500 eV (PAW, Γ point, dipole correction) then relaxed it for up to 12 steps, towards 0.12 eV/Å. Atoms tagged 0 stayed where the potentials put them, and those tagged 2 moved as one body. The undoped stacks' and crystalline oxides' values were calculated beforehand in our DFT code, with the same PAW files. A threshold shift is the vacuum step of a blank, which is the same stack with a layer of HfO₂, less this stack's. The learned potential is poor for open 4f shells, so it melted Y in place of Tb, and only the DFT relaxation tells the two apart. There Tb is trivalent, with its 4f electrons held in the core, so their levels are left out of the gap.", "check_against_measurements": "This method missed its check: for six elements, differences between mean shifts were 0.32 V off, where 0.25 was allowed and predicting no change gives 0.44. That supports a large change's direction, and not its size. The other quantities are unchecked. No measured shift was compared for Tb. Measured with Ti alone, in other stacks: about +0.25 V for 1 nm of its oxide (Maeng et al., Applied Physics Letters 96, 082905, 2010).", "limits": "There is no silicon channel, gate metal or fixed charge, and the layer was put at the interface by hand. The potentials have no explicit long-range electrostatics. PET-MAD's energies favour large dipoles more than r²SCAN's do, so it probably exaggerates differences between layers. The slab's free faces can set its gap. The melt's height is fixed by an assumed volume for each oxide, which the added thickness mostly repeats.", "note": "This is one small glass. Its step scatters from glass to glass by 0.6 to 1.2 V, depending on the layer, so only the mean of many is a prediction. A state's shares are as our DFT code divides it among the atoms, and another division would give other shares.", "caution": "Some of these results are doubtful; see the notes after them.", "zero_of_the_shifts": "The blank only adds HfO₂ to HfO₂, which should shift nothing, yet its vacuum step lies 0.26 ± 0.05 V from that of the stack with no layer, for an unknown cause. So the zero of these shifts is unsure by about that much, and those from the blank were mostly more negative than the measured ones. This layer's mean shift is negative from the blank and positive from the stack with no layer, so the calculation doesn't show which way it moves a threshold.", "threshold_shift_of_all_cells_V": {"mean": -0.234, "standard_error": 0.068, "cells": 128, "mean_from_the_stack_with_no_layer": 0.031}, "r2SCAN": {"vacuum_step_hafnia_less_silica_eV": -0.909, "slab_gap_eV": 2.878, "highest_filled_state_shares": {"Si": 0.0, "O": 0.94, "Hf": 0.05, "Ti": 0.0, "Tb": 0.0}, "lowest_empty_state_shares": {"Si": 0.0, "O": 0.17, "Hf": 0.02, "Ti": 0.8, "Tb": 0.01}, "threshold_shift_V": -0.251, "largest_force_left_eV_per_angstrom": 0.101, "dopants": {"Tb": {"effective_coordination_number": 5.36, "oxygen_bond_angstrom": 2.267, "share_of_its_oxygens_on_Si": 0.4, "share_of_its_oxygens_on_Hf": 0.4}, "Ti": {"effective_coordination_number": 4.25, "oxygen_bond_angstrom": 1.861, "share_of_its_oxygens_on_Si": 0.24, "share_of_its_oxygens_on_Hf": 0.53}}, "Si_O_Si_bridges": 42, "oxygens_on_one_Si": 12, "O_O_bonds": 0}, "structure_from_the_learned_potentials": {"cell_angstrom": [10.5, 10.5, 29.0], "elements": "Si Si O O Si O Si O Si Si O O O O O O Si O O Si O O Si O O O O O Si O O O O Si O O Si Si O O Si O Si Si O O Si Si O O O O O O Si O O O O O O O Si O O Si O Si Si O O Si O O O O O O Hf O Hf O O O Hf O O O O O O O Hf O O Hf O O O Hf O Hf Hf Hf Hf O Hf O Hf Hf O Hf O O O O O Hf O O Hf Hf O O Hf Hf O O O O O O O O O Hf Hf O O O Hf O Hf Hf O Ti O O Ti O O O Ti O O O O Tb Ti O Tb Tb Tb O O O", "tags": "0101000011100001110111100100111111100110000111000101011000111001111011102221111221112111112212221111212212212112212121122121211112111222112111121111111111111111111111", "positions_angstrom": [[4.026, 0.804, 5.984], [0.722, 1.464, 12.309], [7.85, 9.579, 5.138], [8.429, 4.562, 11.95], [6.425, 9.243, 5.896], [7.815, 1.216, 8.352], [9.622, 6.257, 5.813], [5.628, 2.714, 8.631], [7.582, 4.12, 13.293], [2.842, 2.396, 10.599], [10.36, 6.063, 11.52], [0.784, 2.546, 5.293], [5.471, 4.987, 5.344], [0.204, 5.222, 5.113], [9.85, 6.064, 7.432], [6.019, 8.569, 11.449], [7.202, 2.53, 8.985], [2.104, 9.836, 9.296], [6.724, 6.075, 7.405], [7.109, 5.383, 8.789], [10.092, 4.493, 9.53], [3.592, 3.777, 10.123], [9.219, 5.245, 10.704], [9.876, 7.841, 5.466], [8.093, 5.905, 5.304], [6.326, 5.099, 13.551], [2.8, 4.302, 5.232], [1.184, 4.244, 7.306], [9.544, 4.884, 15.581], [7.592, 2.395, 10.537], [1.48, 6.118, 9.296], [2.166, 1.928, 9.188], [1.39, 3.109, 19.575], [4.673, 4.004, 8.947], [5.667, 5.165, 9.555], [3.598, 0.368, 7.517], [8.024, 10.09, 8.261], [1.278, 6.591, 10.88], [7.218, 2.542, 13.043], [4.524, 2.376, 5.828], [1.084, 0.961, 5.596], [5.212, 10.276, 5.512], [9.383, 9.387, 5.708], [7.514, 9.174, 11.263], [7.775, 3.936, 8.419], [3.869, 1.362, 11.259], [1.238, 4.073, 5.694], [2.177, 0.593, 8.306], [4.113, 4.438, 7.485], [7.233, 0.216, 11.96], [6.049, 7.687, 5.497], [2.445, 6.21, 11.945], [2.629, 0.649, 5.116], [8.038, 9.508, 9.752], [7.993, 1.673, 11.92], [6.734, 9.429, 7.498], [9.28, 9.691, 7.313], [1.032, 0.646, 7.184], [8.089, 6.103, 9.862], [0.444, 5.071, 14.727], [1.003, 8.159, 10.813], [10.432, 10.447, 5.015], [4.257, 4.004, 5.927], [1.132, 0.078, 11.618], [5.694, 3.056, 15.462], [1.968, 9.428, 10.854], [8.667, 8.422, 12.018], [0.467, 5.274, 8.326], [2.428, 1.287, 14.92], [8.887, 6.353, 15.774], [3.348, 9.01, 11.602], [6.55, 6.152, 5.811], [5.483, 9.874, 23.173], [7.949, 8.455, 21.831], [2.933, 9.998, 23.287], [4.003, 1.256, 17.425], [9.122, 1.478, 17.561], [0.206, 1.286, 21.271], [2.596, 3.112, 17.756], [10.456, 10.025, 23.33], [9.785, 1.451, 22.977], [6.59, 3.115, 19.591], [0.136, 8.243, 21.226], [1.51, 4.838, 17.671], [9.552, 4.788, 22.844], [9.289, 6.368, 18.963], [9.517, 4.218, 17.075], [1.343, 6.679, 19.448], [5.401, 5.073, 21.187], [0.222, 4.931, 21.186], [3.044, 6.655, 23.214], [7.973, 4.603, 21.66], [5.273, 1.464, 19.244], [0.548, 3.114, 23.123], [8.418, 6.48, 23.304], [6.704, 10.059, 21.604], [6.486, 1.611, 17.57], [3.725, 8.431, 17.549], [6.417, 8.46, 17.492], [2.648, 6.599, 17.812], [5.512, 1.399, 21.368], [5.156, 8.361, 19.078], [4.188, 8.337, 22.725], [1.878, 3.11, 21.598], [7.923, 3.075, 18.02], [2.701, 8.364, 21.311], [1.589, 10.061, 21.68], [4.02, 4.883, 17.197], [4.24, 1.151, 22.977], [10.427, 1.334, 19.139], [4.128, 6.545, 19.197], [9.61, 8.13, 22.882], [0.358, 6.54, 23.186], [5.434, 8.356, 21.114], [2.778, 4.902, 21.37], [6.127, 10.407, 15.674], [5.765, 1.841, 23.985], [5.372, 4.842, 19.121], [4.089, 10.179, 19.4], [8.635, 3.06, 23.686], [6.914, 6.429, 21.787], [0.039, 4.802, 19.086], [8.024, 0.97, 22.256], [9.364, 10.101, 19.364], [4.307, 5.038, 22.879], [7.683, 6.773, 17.547], [6.674, 6.676, 19.479], [8.952, 8.346, 17.573], [3.964, 1.021, 14.367], [3.464, 3.115, 23.048], [1.357, 9.999, 19.611], [6.829, 4.787, 17.606], [2.18, 6.898, 15.819], [5.536, 6.867, 23.161], [2.718, 1.246, 21.456], [1.671, 6.565, 21.616], [5.142, 4.976, 15.39], [1.186, 8.516, 17.5], [5.996, 4.394, 23.665], [4.068, 3.172, 19.207], [2.619, 10.143, 17.997], [6.594, 10.24, 19.565], [10.316, 8.315, 19.038], [6.825, 2.908, 22.746], [3.714, 5.603, 14.126], [1.233, 8.714, 15.53], [2.198, 10.34, 15.759], [2.513, 2.655, 15.76], [5.196, 1.417, 15.949], [8.566, 4.047, 14.591], [4.672, 8.477, 13.979], [6.016, 6.632, 15.983], [1.88, 6.096, 14.186], [1.219, 1.374, 13.848], [1.448, 1.357, 17.83], [1.558, 2.679, 11.598], [9.336, 3.15, 19.464], [4.82, 10.396, 12.508], [5.888, 8.476, 15.378], [10.12, 9.193, 15.266], [4.53, 7.064, 12.353], [9.273, 7.707, 13.869], [7.863, 10.211, 17.613], [9.599, 1.628, 12.178], [1.101, 7.715, 13.819], [7.367, 8.429, 14.55]]}, "structure_after_r2SCAN": {"cell_angstrom": [10.5, 10.5, 29.0], "elements": "Si Si O O Si O Si O Si Si O O O O O O Si O O Si O O Si O O O O O Si O O O O Si O O Si Si O O Si O Si Si O O Si Si O O O O O O Si O O O O O O O Si O O Si O Si Si O O Si O O O O O O Hf O Hf O O O Hf O O O O O O O Hf O O Hf O O O Hf O Hf Hf Hf Hf O Hf O Hf Hf O Hf O O O O O Hf O O Hf Hf O O Hf Hf O O O O O O O O O Hf Hf O O O Hf O Hf Hf O Ti O O Ti O O O Ti O O O O Tb Ti O Tb Tb Tb O O O", "tags": "0101000011100001110111100100111111100110000111000101011000111001111011102221111221112111112212221111212212212112212121122121211112111222112111121111111111111111111111", "positions_angstrom": [[4.026, 0.804, 5.984], [0.732, 1.581, 12.24], [7.85, 9.579, 5.138], [8.518, 4.511, 11.883], [6.425, 9.243, 5.896], [7.815, 1.216, 8.352], [9.622, 6.257, 5.813], [5.628, 2.714, 8.631], [7.666, 4.168, 13.24], [2.818, 2.473, 10.511], [10.384, 6.118, 11.472], [0.784, 2.546, 5.293], [5.471, 4.987, 5.344], [0.204, 5.222, 5.113], [9.85, 6.064, 7.432], [6.014, 8.689, 11.28], [7.201, 2.533, 8.97], [2.101, 9.863, 9.307], [6.724, 6.075, 7.405], [7.137, 5.38, 8.778], [10.125, 4.483, 9.52], [3.575, 3.854, 10.076], [9.262, 5.264, 10.673], [9.876, 7.841, 5.466], [8.093, 5.905, 5.304], [6.484, 5.235, 13.452], [2.8, 4.302, 5.232], [1.184, 4.244, 7.306], [9.634, 5.074, 15.405], [7.544, 2.405, 10.53], [1.467, 6.181, 9.247], [2.164, 1.975, 9.109], [1.49, 3.41, 19.326], [4.696, 4.023, 8.935], [5.701, 5.165, 9.552], [3.598, 0.368, 7.517], [8.024, 10.09, 8.261], [1.282, 6.667, 10.818], [7.254, 2.59, 13.036], [4.524, 2.376, 5.828], [1.084, 0.961, 5.596], [5.212, 10.276, 5.512], [9.383, 9.387, 5.708], [7.539, 9.21, 11.217], [7.794, 3.93, 8.404], [3.838, 1.442, 11.168], [1.238, 4.073, 5.694], [2.177, 0.593, 8.306], [4.113, 4.438, 7.485], [7.31, 0.236, 11.959], [6.049, 7.687, 5.497], [2.48, 6.297, 11.846], [2.629, 0.649, 5.116], [8.121, 9.539, 9.741], [8.015, 1.718, 11.902], [6.734, 9.429, 7.498], [9.28, 9.691, 7.313], [1.032, 0.646, 7.184], [8.126, 6.11, 9.832], [0.477, 5.38, 14.512], [0.99, 8.232, 10.805], [10.432, 10.447, 5.015], [4.257, 4.004, 5.927], [1.148, 0.153, 11.636], [5.825, 3.335, 15.298], [1.965, 9.494, 10.868], [8.616, 8.326, 11.93], [0.467, 5.274, 8.326], [2.523, 1.583, 14.753], [8.894, 6.504, 15.568], [3.363, 9.1, 11.578], [6.55, 6.152, 5.811], [5.578, 10.195, 22.927], [8.044, 8.775, 21.584], [3.029, 10.318, 23.04], [4.116, 1.552, 17.192], [9.26, 1.801, 17.306], [0.299, 1.601, 21.025], [2.711, 3.422, 17.538], [10.552, 10.346, 23.083], [9.88, 1.772, 22.73], [6.7, 3.403, 19.364], [0.223, 8.552, 20.977], [1.638, 5.149, 17.456], [9.647, 5.109, 22.597], [9.404, 6.665, 18.734], [9.681, 4.48, 16.913], [1.45, 6.989, 19.219], [5.507, 5.374, 20.944], [0.327, 5.238, 20.947], [3.14, 6.976, 22.968], [8.068, 4.924, 21.413], [5.39, 1.753, 19.002], [0.644, 3.435, 22.877], [8.513, 6.801, 23.058], [6.8, 10.38, 21.357], [6.607, 1.886, 17.336], [3.855, 8.732, 17.328], [6.541, 8.768, 17.266], [2.772, 6.902, 17.615], [5.608, 1.719, 21.121], [5.278, 8.676, 18.844], [4.283, 8.658, 22.478], [1.973, 3.431, 21.351], [8.035, 3.359, 17.806], [2.796, 8.685, 21.064], [1.685, 10.381, 21.434], [4.148, 5.166, 17.016], [4.335, 1.472, 22.731], [10.54, 1.641, 18.889], [4.254, 6.85, 18.979], [9.705, 8.45, 22.635], [0.453, 6.861, 22.939], [5.53, 8.675, 20.876], [2.874, 5.223, 21.123], [6.218, 10.693, 15.396], [5.861, 2.162, 23.739], [5.477, 5.127, 18.889], [4.196, 10.492, 19.176], [8.731, 3.381, 23.439], [7.009, 6.75, 21.54], [0.144, 5.093, 18.856], [8.119, 1.291, 22.009], [9.477, 10.396, 19.075], [4.403, 5.359, 22.632], [7.795, 7.071, 17.336], [6.791, 6.99, 19.244], [9.102, 8.607, 17.293], [4.043, 1.322, 14.171], [3.559, 3.436, 22.802], [1.453, 10.302, 19.368], [6.949, 5.07, 17.38], [2.314, 7.149, 15.62], [5.632, 7.188, 22.915], [2.813, 1.567, 21.21], [1.767, 6.885, 21.37], [5.279, 5.243, 15.234], [1.336, 8.794, 17.27], [6.091, 4.714, 23.419], [4.176, 3.458, 18.99], [2.732, 10.439, 17.774], [6.712, 10.538, 19.312], [10.438, 8.605, 18.786], [6.92, 3.228, 22.499], [3.848, 5.832, 13.966], [1.43, 8.965, 15.298], [2.344, 10.619, 15.567], [2.619, 2.981, 15.542], [5.313, 1.696, 15.734], [8.689, 4.105, 14.511], [4.815, 8.671, 13.828], [6.109, 6.916, 15.805], [2.012, 6.308, 14.001], [1.244, 1.614, 13.767], [1.57, 1.658, 17.592], [1.523, 2.777, 11.471], [9.434, 3.436, 19.258], [4.886, 10.547, 12.416], [6.051, 8.747, 15.204], [10.313, 9.413, 15.028], [4.579, 7.218, 12.188], [9.457, 7.812, 13.759], [8.013, 10.503, 17.332], [9.616, 1.693, 12.119], [1.31, 7.945, 13.607], [7.593, 8.704, 14.495]]}, "notes_on_the_results": {"known_limit": "Where our DFT code holds a lanthanide's 4f shell in the core, it uses pslibrary's PAW files with an added f projector. That projector was set by agreement with VASP, so a repeat in VASP isn't wholly independent. "}, "run_times": ["melt and quench of 2 cells with the learned potential PET-MAD, 64 runs (166 atoms): 2,041 to 7,983 s each on 4 vCPUs (AMD EPYC, Intel Xeon).", "r²SCAN relaxation in our DFT code, 128 runs (166 atoms): 125 to 1,268 s each on 16 vCPUs (AMD EPYC, Intel Xeon).", "HSE06 single point in our DFT code, 4 runs (166 atoms): 578 to 921 s each on 16 vCPUs (AMD EPYC, Intel Xeon)."]}